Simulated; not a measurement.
{"formula": "Cu2Sb", "space_group": "P4/nmm", "property": "Seebeck coefficient against doping and temperature", "of": {"carriers": "holes"}, "method": {"name": "Boltzmann equation at a constant relaxation time, on r²SCAN's bands with spin–orbit coupling", "program": "The DFT code and BoltzTraP2 26.3.1", "known_error": "In our tests on six undoped semimetals at 300 K, it had the wrong sign in four, and missed the measured coefficients by 9 to 177 μV/K. In later tests with the DFT code on ScAs and WSi₂, whose bands overlap by over 1 eV, it had the right signs, and missed their small coefficients by up to 7 μV/K. Our only test on a doped crystal whose bands overlap by over 0.1 eV in r²SCAN was Cu₃SbSe₄, which is really a semiconductor, and there it missed measured coefficients by up to 340 μV/K."}, "notes": ["Each mass is that of one parabolic band with as many holes and the same conductivity or Seebeck coefficient. Those are of the holes alone, and count the undoped crystal's own among them.", "The values without an axis are for grains of all orientations side by side.", "While one sign of carrier conducts, the coefficient depends on how the relaxation time changes with energy, and not on its length. The second set of values has scattering in proportion to the density of states, which in doped crystals missed measurements by more, nearly always falling short, and sometimes had the wrong sign. Among undoped semimetals it had the measured sign in CoSi, NbP, NbAs, TaAs and ScAs, but on r²SCAN's bands not in Fe₂VAl.", "Doping only moves the Fermi level in the static crystal's bands, which is crude at 10²¹ per cm³. Phonon drag and polarons are left out, and whether the crystal can be so doped or so heated isn't calculated."], "caution": "Some of these results are doubtful; see the notes after them.", "values": {"net_doping_per_cm3": [1e+18, 1e+19, 1e+20, 1e+21], "seebeck_coefficient_microvolt_per_K": {"300 K": [2, 2, 2, 2], "600 K": [3, 3, 3, 3], "900 K": [5, 5, 5, 5]}, "seebeck_coefficient_with_scattering_by_density_of_states_microvolt_per_K": {"300 K": [4, 4, 4, 2], "600 K": [4, 4, 4, 2], "900 K": [5, 5, 4, 2]}, "seebeck_coefficient_by_axis_microvolt_per_K": {"a": {"300 K": [2, 2, 2, 2], "600 K": [3, 3, 3, 3], "900 K": [5, 5, 5, 5]}, "c": {"300 K": [2, 2, 2, 1], "600 K": [3, 3, 3, 3], "900 K": [5, 5, 5, 5]}}, "conductivity_over_relaxation_time_1e18_per_ohm_m_s": {"300 K": [820, 820, 820, 830], "600 K": [820, 820, 820, 830], "900 K": [820, 820, 820, 830]}, "conductivity_over_relaxation_time_by_axis_1e18_per_ohm_m_s": {"a": {"300 K": [920, 920, 920, 940], "600 K": [920, 920, 930, 940], "900 K": [920, 920, 920, 940]}, "c": {"300 K": [610, 610, 610, 620], "600 K": [610, 610, 610, 620], "900 K": [610, 610, 610, 620]}}, "undoped_seebeck_coefficient_microvolt_per_K": {"300 K": 2, "600 K": 3, "900 K": 5}, "undoped_seebeck_coefficient_with_scattering_by_density_of_states_microvolt_per_K": {"300 K": 4, "600 K": 4, "900 K": 5}, "undoped_seebeck_coefficient_by_axis_microvolt_per_K": {"a": {"300 K": 2, "600 K": 3, "900 K": 5}, "c": {"300 K": 2, "600 K": 3, "900 K": 5}}, "undoped_conductivity_over_relaxation_time_1e18_per_ohm_m_s": {"300 K": 820, "600 K": 820, "900 K": 820}, "undoped_conductivity_over_relaxation_time_by_axis_1e18_per_ohm_m_s": {"a": {"300 K": 920, "600 K": 920, "900 K": 920}, "c": {"300 K": 610, "600 K": 610, "900 K": 610}}, "undoped_carriers_of_each_sign_per_cm3": {"300 K": 7.2e+21, "600 K": 7.2e+21, "900 K": 7.2e+21}, "fermi_level_below_the_valence_band_top_eV": {"300 K": [1.49, 1.49, 1.5, 1.55], "600 K": [1.49, 1.49, 1.5, 1.55], "900 K": [1.49, 1.49, 1.5, 1.55]}, "conductivity_mass_in_electron_masses": {"300 K": [0.38, 0.38, 0.38, 0.4], "600 K": [0.38, 0.38, 0.38, 0.4], "900 K": [0.39, 0.39, 0.39, 0.41]}, "seebeck_mass_in_electron_masses": {"300 K": [0.67, 0.67, 0.66, 0.58], "600 K": [0.68, 0.68, 0.67, 0.61], "900 K": [0.7, 0.7, 0.7, 0.65]}, "highest_power_factor_over_relaxation_time_1e10_W_per_m_K2_s": {"300 K": 0.28, "600 K": 0.95, "900 K": 2.3}, "doping_at_that_power_factor_per_cm3": {"300 K": 5e+20, "600 K": 1e+17, "900 K": 1e+17}, "seebeck_coefficient_at_that_power_factor_microvolt_per_K": {"300 K": 2, "600 K": 3, "900 K": 5}, "overlap_of_these_bands_eV": 3.84}, "structure": {"origin_choice": 2, "cell": {"a": 3.999, "c": 6.057}, "sites": [["Cu", "2a", 0.75, 0.25, 0], ["Cu", "2c", 0.25, 0.25, 0.2654], ["Sb", "2c", 0.25, 0.25, 0.7016]], "relaxed_in": "r²SCAN", "starting_structure": "a measured one from the Crystallography Open Database"}, "ground_state": {"method": "r²SCAN", "program": "dft", "energy_above_hull_meV_per_atom": 31, "magnetic_order": "none"}, "notes_on_the_results": {"notes": ["The undoped crystal's own electrons and holes change the coefficient by 10 μV/K or more up to 10²¹ per cm³ at 300 K, up to 10²¹ at 600 K and up to 10²¹ at 900 K, and the second set's often at heavier doping and lower temperature too. Those values hang on the overlap, and on giving electrons and holes the same relaxation time. r²SCAN can close a real gap.", "The bands have an overlap of 3.84 eV, against an overlap of 3.87 eV without spin–orbit coupling. A narrow gap or an overlap can change much with the method, and these results with it.", "Within 0.3 eV of their top, the valence bands have maxima at R (2 valleys). Valleys with a barrier of under 15 meV between them count as one.", "BoltzTraP2 interpolated the bands from 788 k-points that symmetry leaves distinct, and misses further points in and around the overlap by about 12 meV.", "If the real crystal has a gap, even HSE06 may leave it too narrow or closed, since the structure was relaxed without one, which can move the bonds that set it.", "The undoped values hang on the overlap, and the coefficient above all on the assumption that electrons and holes have the same relaxation time.", "The highest power factor is sought among the dopings of 10¹⁷ to 10²¹ per cm³ that give the coefficient the carriers' own sign, and leave the Fermi level within 0.5 eV of the overlap. At 600 and 900 K it is still rising at one of those limits. At 300, 600 and 900 K its coefficient is under 100 μV/K in size, so the carriers' own conduction of heat would leave a poor thermoelectric."]}, "run_times": {"this_property": ["r²SCAN+SOC single point with band energies, 4 runs (6 atoms, 512 k-points): from 12 s (bands at 50 k-points) to 26 s (bands at 252 k-points) on 16 vCPUs (AMD EPYC), summing to 81 s.", "BoltzTraP2, band interpolation and Boltzmann transport (6 atoms, 21 bands, 788 irreducible k-points): 41 s on 4 vCPUs (AMD EPYC).", "BoltzTraP2, band interpolation and search for valleys (6 atoms, 21 bands, 788 irreducible k-points): 26 s on 4 vCPUs (AMD EPYC).", "Together these used 26 vCPU-minutes."]}}